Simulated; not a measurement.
{"property": "XPS core-level shifts at a defect", "host": "zinc-blende ZnS", "formula": "ZnS", "space_group": "F-43m", "defect": "Ag on a site of Zn next to a vacancy of S", "symbol": "Ag_Zn–v_S(+1)", "charge": 1, "series": ["Core-level shifts of Ag in zinc-blende ZnS", "Core-level shifts of the host's atoms around a guest on a site of Zn next to a vacancy of S in zinc-blende ZnS"], "method": "Every value is calculated by DFT, and not measured, in the plane-wave PAW program VASP 6.6.1. The cell has 216 sites, on a lattice from r²SCAN in our DFT code, with one mean-value k-point, a cutoff of 320 eV, a finer grid for the density than usual and the PAW files Ag, S_GW and Zn. The start is the lowest state of this charge in an earlier search of many sites, shapes and spins, in r²SCAN and HSE06. Its relaxation is in the meta-GGA r²SCAN, as a closed shell. That state's bonds, charges and core levels are used to choose at most three atoms, within 5.5 Å of the defect. On that structure, r²SCAN, the screened hybrid HSE06 and the GGA PBEsol give each one's binding energy as the difference of two total energies (ΔSCF), without and with a whole core hole. Its electron leaves the cell, the valence electrons relax, and the atoms and the other core electrons are held. The hole has no spin, and there is no spin–orbit coupling. Such an energy holds a constant of the PAW file, so only its shift is given, from a reference in the same supercell. Our own code aligns each cell with the perfect one by its far atoms' core levels, and takes out the potential of a charged defect's images, as Kumagai and Oba's point charges (Phys. Rev. B 89, 195205) in the crystal's calculated static permittivity. Bader charges are from critic2, with the smooth valence density summed in the whole density's basins, so they can differ from all-electron ones. The warm-ups start from neutral atoms' density, which in a charged cell draws a harmless warning from VASP's mixer (BRMIX).", "definitions": "A positive shift is to a higher binding energy. It's that between two peaks of one sample, with one Fermi level, in the limit of few defects. A defect that moves the Fermi level also moves all the peaks together, which isn't counted. A charged defect's own potential is counted, with no screening by free carriers or by a nearby defect of the other sign. The initial-state part is from the Kohn–Sham core level in the ground state, and the screening part is the rest, which is negative where the electrons screen the hole better than at the reference. The final state is the one that an SCF with a closed shell reached, and there are no satellites, widths or intensities. Few atoms lie beside a dilute defect, so a shift doesn't show that its peak could be seen. A small v is a vacancy.", "lab_check": "This method missed its lab check, whose mark was a mean miss of 25%. On 36 shifts of a host's atom with one or two known bonds changed, r²SCAN's mean miss was 0.63 eV, or 56% of the measured shifts' mean size (59% in HSE06 and 52% in PBEsol). Of the 34 that were measured at 0.3 eV or more, it gave 33 the right sign and 1 almost no shift, but it gave the smaller shift of Si–H in silicon the wrong sign. All are lines of O, C, Si, Ge or As, so no metal's line was checked, and none was measured at a lone defect in a bulk crystal. They are of the same bond at a surface, at an interface or in a film, where its strain, screening and charge differ. Our shift was too large in 13 of the 14 where our defect was charged (mostly O–H), and too small in 15 of the 22 where it was neutral. On 6 shifts between two forms of a guest, mostly in heavily doped or implanted samples, r²SCAN's mean miss was 2.55 eV (89%), with every sign right. Most of that miss is from two shifts in SiO₂ between forms of opposite charge, which it made about 2.5 times too large.", "known_error": "In our tests in r²SCAN, a cell about twice as large moved 35 shifts at 16 charged defects by a mean 0.02 eV (1.5% of their mean size) and at most 0.08, and 12 shifts at 6 neutral ones by a mean 0.04 eV (6%) and at most 0.15, at a deep defect in silicon. A cutoff of 600 eV with harder PAW files for the light elements moved 20 shifts by a mean 0.01 eV (0.7%). Like atoms' core levels in the perfect cells differ by up to 0.04 eV, and mostly by under 0.01, so a shift of under 0.1 eV means little. Searching 61 defects again, with three times the random moves, found a lower state at 7 of their 183 stable charges (4%).", "notes": ["In our tests on a few gas molecules, the frozen core of this PAW file for S made S 2p shifts about 6% larger than all-electron ΔSCF's in PySCF."], "lines": [{"line": "Ag 3d", "atom": "Ag1", "which": "the defect's own Ag", "neighbours_in_r²SCAN": "3 S at 2.42 Å", "Bader_charge_in_r²SCAN_e": 0.34, "against": "the line of Ag_Zn(-1) in the same crystal", "shift_eV": {"r²SCAN": 1.31, "HSE06": 1.34, "PBEsol": 1.21}, "agreement_between_methods": "The three methods agree on the sign. They span 0.13 eV, or 10% of their mean size.", "parts_in_r²SCAN_eV": {"initial_state": 1.19, "screening": 0.12}, "alignment_and_images_included_in_r²SCAN_eV": 0.52, "reference_sites_in_r²SCAN": [{"neighbours": "4 S at 2.49 Å", "Bader_charge_e": 0.37}]}, {"line": "S 2p", "atom": "S4", "which": "the S whose bonds the defect changes most, or one of several such, which is on or near a site of its own, 2.4 Å from the nearest part of the defect", "neighbours_in_r²SCAN": "3 Zn at 2.28 to 2.31 Å and 1 Ag at 2.42 Å", "Bader_charge_in_r²SCAN_e": -0.9, "against": "the line of S in the perfect crystal", "shift_eV": {"r²SCAN": -0.05, "HSE06": -0.06, "PBEsol": -0.02}, "agreement_between_methods": "The three methods agree that it's within 0.1 eV of zero. They span 0.04 eV.", "parts_in_r²SCAN_eV": {"initial_state": -0.04, "screening": -0.01}, "alignment_and_images_included_in_r²SCAN_eV": 0.25, "reference_sites_in_r²SCAN": [{"neighbours": "4 Zn at 2.33 Å", "Bader_charge_e": -0.94}]}, {"line": "Zn 2p", "atom": "Zn7", "which": "the Zn whose bonds the defect changes most, or one of several such, which is on or near a site of its own, 2.9 Å from the nearest part of the defect", "neighbours_in_r²SCAN": "3 S at 2.24 to 2.26 Å", "Bader_charge_in_r²SCAN_e": 0.91, "against": "the line of Zn in the perfect crystal", "shift_eV": {"r²SCAN": 1.07, "HSE06": 1.12, "PBEsol": 1.0}, "agreement_between_methods": "The three methods agree on the sign. They span 0.12 eV, or 11% of their mean size.", "parts_in_r²SCAN_eV": {"initial_state": 1.05, "screening": 0.02}, "alignment_and_images_included_in_r²SCAN_eV": 0.24, "reference_sites_in_r²SCAN": [{"neighbours": "4 S at 2.33 Å", "Bader_charge_e": 0.94}]}], "structure_in_r²SCAN": {"shape": "One Ag lies 0.35 Å from a 4-fold site of Zn, with 3 S at 2.42 Å. A 4-fold site of S is empty, 2.68 Å from the Ag.", "largest_force_eV_per_Å": 0.02, "triplet_above_the_closed_shell_at_this_structure_and_k_point_eV": 2.68, "nearest_and_most_shifted_atoms": {"columns": "atom, x, y and z (Å from the defect's middle), Bader charge (e), and initial-state shift (eV; Ag 3d, S 2p and Zn 2p) from its own site in the perfect crystal, or for one of the defect's own atoms from its reference", "rows": ["Ag1 0.773 0.773 -0.775 +0.34 +1.19", "S2 -0.917 1.997 -1.995 -0.89 -0.04", "S3 1.996 -0.918 -1.994 -0.89 -0.04", "S4 1.996 1.994 0.918 -0.90 -0.04", "Zn5 -2.434 -2.434 -0.928 +0.91 +1.05", "Zn6 0.932 -2.434 2.437 +0.91 +1.05", "Zn7 -2.435 0.931 2.436 +0.91 +1.05", "Zn8 3.268 0.537 -3.264 +0.94 +0.10", "Zn9 0.538 3.268 -3.267 +0.94 +0.10", "Zn10 3.267 3.267 -0.535 +0.94 +0.10", "S11 -3.469 -0.787 3.473 -0.93 +0.62", "S12 -0.786 -3.470 3.473 -0.93 +0.62", "S13 -3.470 -3.470 0.790 -0.93 +0.62", "S14 -0.742 1.954 3.497 -0.93 +0.55", "S15 -0.741 -3.495 -1.951 -0.93 +0.55", "S16 1.955 -3.495 0.744 -0.93 +0.55", "S17 -3.495 1.955 0.743 -0.93 +0.55"]}, "references": {"Ag_Zn(-1)": "One Ag lies on a 4-fold site of Zn, with 4 S at 2.49 Å."}, "primitive_cell_Å": ["2.6951 -2.6951 0.0000", "-2.6951 0.0000 -2.6951", "2.6951 2.6951 0.0000"], "supercell_matrix": [[-3, 0, 3], [-3, 0, -3], [-3, -6, -3]], "nearest_image_Å": 16.2}, "run_times": ["r²SCAN relaxation in VASP, with core levels and a triplet's single point, 2 runs (215 to 216 atoms): 1,260 to 2,702 s each on 16 vCPUs (Intel Xeon).", "r²SCAN relaxation of the perfect cell in VASP, with core levels (216 atoms): 794 s on 16 vCPUs (Intel Xeon).", "r²SCAN single point in VASP, and its Bader charges in critic2, 3 runs (215 to 216 atoms): 1,132 to 1,267 s each on 16 vCPUs (AMD EPYC, Intel Xeon).", "r²SCAN single points without a core hole and with each, in VASP, from a semilocal warm-up, 4 runs (215 to 216 atoms): 1,325 to 5,820 s each on 16 vCPUs (AMD EPYC).", "HSE06 single point without a core hole, in VASP, from a semilocal warm-up, 3 runs (215 to 216 atoms): 3,168 to 4,058 s each on 16 vCPUs (AMD EPYC, Intel Xeon).", "HSE06 single point with a core hole, in VASP, from a semilocal warm-up, 6 runs (215 to 216 atoms): 2,979 to 4,611 s each on 16 vCPUs (AMD EPYC, Intel Xeon).", "PBEsol single points without a core hole and with each, in VASP, from a semilocal warm-up, 4 runs (215 to 216 atoms): 1,078 to 2,378 s each on 16 vCPUs (AMD EPYC, Intel Xeon).", "PBEsol single point without a core hole, in VASP, from a semilocal warm-up (216 atoms): 475 s on 16 vCPUs (AMD EPYC)."]}